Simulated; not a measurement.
{"formula": "Al4GeO8", "space_group": "C2/m", "property": "point defect", "of": {"defect": "interstitial Ge"}, "method": {"name": "HSE06 supercell at one k-point, with the atoms held where r²SCAN left them after a search in PBEsol, and corrected for its size", "program": "VASP 6.6.1, with our DFT code for the band gap and the permittivities, and pydefect 0.10.1 for the correction"}, "notes": ["Charges from +4 to 0 were calculated, in a supercell of 104 atoms whose images lie 10.8 Å apart. There, at one mean-value k-point, away from Γ, VASP relaxed 19 defect structures with PBEsol, and then, with r²SCAN, the best at each charge that the defect held. A relaxation stops, often at its first step in the second functional, once it is predicted to gain under 4 meV more in the first or 8 meV in the second, and that gain is counted. One that runs out of steps may have up to 50 meV left. The size correction (after Kumagai and Oba) uses a static permittivity of 7.5 to 9.0 by axis.", "Only its likeliest places were calculated, so a lower one may have been missed. Only the nearest neighbours are listed, so longer bonds may be left out.", "The remaining notes are on the crystal's structure and ground state.", "The gap in r²SCAN is typically 20 to 30% too narrow, by our tests."], "caution": "Some of these results are doubtful; see the notes after them.", "values": {"host_band_gap_eV": 5.95, "stable_charges": [4, 2, 0], "further_charges_may_be_stable": true, "transition_levels": [{"charges": "+4/+2", "above_valence_band_eV": 1.47, "below_conduction_band_eV": 4.48}, {"charges": "+2/0", "above_valence_band_eV": 3.9, "below_conduction_band_eV": 2.05}]}, "structure": {"cell": {"a": 11.731, "b": 2.911, "c": 9.144, "beta": 124.61}, "sites": [["Al", "4i", 0.2396, 0, 0.6357], ["Al", "4i", 0.4622, 0, 0.2856], ["Ge", "2a", 0, 0, 0], ["O", "4i", 0.1072, 0, 0.69], ["O", "4i", 0.1651, 0, 0.2205], ["O", "4i", 0.3557, 0, 0.5403], ["O", "4i", 0.4386, 0, 0.0773]], "relaxed_in": "r²SCAN", "starting_structure": "a calculated one, made by putting other elements into a structure from the Materials Project or the Crystallography Open Database and relaxing it with the learned potential PET-OMat"}, "ground_state": {"method": "r²SCAN", "program": "our DFT code", "energy_above_hull_meV_per_atom": 16, "magnetic_order": "none"}, "notes_on_the_results": {"notes": ["VASP then ran HSE06 on five of the defect's structures and on the perfect cell, with the atoms held. Those are the states that were stable in r²SCAN or might become so, and the hybrid hasn't tested any other charge. The valence-band top is the perfect cell's highest level, moved by r²SCAN's step from its k-point to the true top, and the gap of 5.9 eV is HSE06's by our DFT code.", "As the Fermi level rises through the gap, the defect's charge goes from +4 to +2, then 0. (+4/+2) lies 1.47 eV above the valence-band top and 4.48 eV below the conduction-band bottom. It takes more than one electron at once (negative U), and there the charge +3 lies 0.62 eV higher. (+2/0) lies 3.90 eV above the valence-band top and 2.05 eV below the conduction-band bottom. It takes more than one electron at once (negative U), and there the charge +1 lies 0.40 eV higher. No negative state was found to be stable in the gap.", "Counting from the valence-band top, the study from r²SCAN's energies, in the same gap, has (+4/+2) at 1.53 eV; (+2/0) at 3.94 eV.", "At a charge of +2, it has 4 O at 2.07 to 2.49 Å. At a charge of 0, it has 3 O at 1.95 to 2.16 Å and 1 Ge at 2.37 Å. At a charge of +4, it has 6 O at 1.80 to 2.17 Å, and 2 Al atoms have moved 1.8 Å away from it.", "No run was made at a negative charge, since the search stops where PBEsol shows no level of the defect's own for more electrons, so such a state isn't ruled out.", "HSE06 often makes so wide a gap too narrow, by a few tenths of an eV or, in the widest, by over 2 eV, so levels may lie further from one edge or both than is given, and one just inside the true gap may be missed."], "on_the_method": {"known_error": "This sort of defect wasn't checked systematically, but donors' levels deeper than 0.1 eV were 0.3 eV from measured ones on average, and anion vacancies' 0.5 eV."}}, "run_times": {"this_property": ["Our DFT code, r²SCAN single point (13 atoms, 80 k-points): 5 s on 4 vCPUs (Intel Xeon).", "Our DFT code, HSE06 single point with band energies (13 atoms, 48 k-points, bands at 1 k-point): 23 s on 16 vCPUs (Intel Xeon).", "Our DFT code, r²SCAN single point with band energies (13 atoms, 144 k-points, bands at 4 k-points): 9 s on 4 vCPUs (Intel Xeon Platinum 8488C).", "Our DFT code, r²SCAN DFPT Γ-point phonons, permittivity and Born charges with their ground state (13 atoms, 80 k-points, further k-points of its own for the field's response): 13 s on 16 vCPUs (AMD EPYC).", "pydefect, finite-size charge corrections, 22 runs: 1 to 4 s each on 4 vCPUs, summing to 47 s.", "Its runs, timed or not, include those on the perfect crystal, and the semilocal search for the defect's structures."]}}